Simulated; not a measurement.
{"formula": "Dy2OS2", "space_group": "Pnma", "property": "point defect", "of": {"defect": "F on S's site", "site": ["S", "4c", 0.4004, 0.25, 0.0133]}, "method": {"name": "HSE06 supercell at one k-point, with the atoms held where r²SCAN left them after a search in PBEsol, and corrected for its size", "program": "VASP 6.6.1, with our DFT code for the band gap and the permittivities, and pydefect 0.10.1 for the correction"}, "notes": ["Charges from +1 to −1 were calculated, in a supercell of 80 atoms whose images lie 10.1 Å apart. There, at one mean-value k-point, away from Γ, VASP relaxed eleven defect structures with PBEsol, and then, with r²SCAN, the best at each charge that the defect held. A relaxation stops, often at its first step in the second functional, once it is predicted to gain under 4 meV more in the first or 8 meV in the second, and that gain is counted. One that runs out of steps may have up to 50 meV left. The size correction (after Kumagai and Oba) uses a static permittivity of 15.3 to 18.1 by axis. Of two sites it is on the one that is lowest at a charge of +1, by 0.04 eV in PBEsol. Its other charges were started only there, and on another site its levels may differ.", "Only the nearest neighbours are listed, so longer bonds may be left out.", "The remaining notes are on the crystal's structure and ground state.", "Dy is calculated as trivalent, with its 4f electrons held in the core, so their moment and levels are left out. Its PAW file is pslibrary's, regenerated with an added f projector that was set by agreement with VASP.", "The gap in r²SCAN is usually too narrow, but the 4f levels that are left out, above all Pr's and Tb's, can really lie inside a wide gap, and make the real one narrower still."], "caution": "Some of these results are doubtful; see the notes after them.", "values": {"host_band_gap_eV": 3.13, "stable_charges": [1, 0], "further_charges_may_be_stable": true, "transition_levels": [{"charges": "+1/0", "above_valence_band_eV": 3.1, "below_conduction_band_eV": 0.03, "kind": "shallow donor"}]}, "structure": {"cell": {"a": 15.536, "b": 3.796, "c": 6.727}, "sites": [["Dy", "4c", 0.0408, 0.25, 0.2054], ["Dy", "4c", 0.1645, 0.25, 0.7557], ["O", "4c", 0.0307, 0.25, 0.8689], ["S", "4c", 0.3187, 0.25, 0.5454], ["S", "4c", 0.4004, 0.25, 0.0133]], "relaxed_in": "r²SCAN", "starting_structure": "a measured one from the Crystallography Open Database"}, "ground_state": {"method": "r²SCAN", "program": "our DFT code", "energy_above_hull_meV_per_atom": 12, "magnetic_order_without_4f_moments": "none"}, "notes_on_the_results": {"notes": ["VASP then ran HSE06 on two of the defect's structures and on the perfect cell, with the atoms held. Those are the states that were stable in r²SCAN or might become so, and the hybrid hasn't tested any other charge. The valence-band top is the perfect cell's highest level, moved by r²SCAN's step from its k-point to the true top, and the gap of 3.1 eV is HSE06's by our DFT code. The 4f electrons of Dy are held in the core, so any band edge, level or trapping that they would bring is left out.", "As the Fermi level rises through the gap, the defect's charge goes from +1 to 0. (+1/0) is shallow: no deeper state of its electron was found, and a hydrogen-like model with a calculated band mass of 0.5 free-electron masses binds it by roughly 0.025 eV. No negative state was found to be stable in the gap (but no starting structure put a second electron into the first one's distortion).", "Counting from the valence-band top, the study from r²SCAN's energies, in the same gap, has (+1/0) at 3.05 eV. That study's energy at a charge of 0 isn't plain r²SCAN's, whose self-interaction tends to spread a carrier. The trapped electron's energy is taken from its orbital, as calculated in the same structure without that carrier. Not all of that study's levels are settled.", "At a charge of +1, it has 3 Dy at 2.30 to 2.68 Å and 2 O at 2.80 Å, where S had 5 Dy at 2.70 to 2.95 Å and 3 O at 3.24 to 3.27 Å (of which 2 Dy are now 3.61 Å away and 1 O is now 3.85 Å away), and lies 0.7 Å off the site.", "At a charge of −1 the extra electrons spread widely from each of the search's usual starting structures that settled in PBEsol, whose conduction band lies too low. So four distorted starting structures were relaxed again at a k-point where that band lies 0.08 eV higher. None gave a settled structure with those electrons localised in the gap. A DX centre isn't ruled out.", "A shallow level's depth isn't the hybrid's own, since the model takes its mass and permittivity from the study in r²SCAN. HSE06 often makes so wide a gap too narrow, by a few tenths of an eV or, in the widest, by over 2 eV, so levels may lie further from one edge or both than is given, and one just inside the true gap may be missed.", "Another form of this crystal is 3 meV per atom lower, so this one may be unstable to a distortion that this supercell can't hold."], "on_the_method": {"known_error": "Twenty donors' levels were 0.13 eV from measured ones on average, but the eight deeper than 0.1 eV were 0.3 off and the worst 1.2."}}, "run_times": {"this_property": ["Our DFT code, r²SCAN single point (20 atoms, 24 k-points): 19 s on 4 vCPUs (Intel Xeon).", "Our DFT code, HSE06 single point (20 atoms, 24 k-points): 2.0 min on 16 vCPUs (AMD EPYC).", "Our DFT code, r²SCAN single point with band energies (20 atoms, 64 k-points, bands at 4 k-points): 28 s on 4 vCPUs (Intel Xeon).", "Our DFT code, r²SCAN DFPT Γ-point phonons, permittivity and Born charges with their ground state (20 atoms, 40 k-points, 384-point k-mesh for the field's response in a reduced basis): 12 min on 16 vCPUs (AMD EPYC).", "pydefect, finite-size charge corrections, 16 runs: 1 to 4 s each on 4 vCPUs, summing to 33 s.", "Its runs, timed or not, include those on the perfect crystal, and the semilocal search for the defect's structures."]}}